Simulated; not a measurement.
{"formula": "Mn2Al3Si3O11(OH)3", "space_group": "P2_1/m", "property": "the elastic constants, and the bulk, shear and Young's moduli", "method": {"name": "small strains, starting from the crystal as relaxed in BEEF-vdW", "program": "VASP 6.6.1", "run_in": "BEEF-vdW", "as_run": ["VASP strained the relaxed crystal, in BEEF-vdW."], "in_general": "The cell is strained slightly along each independent direction, its atoms are relaxed, and the elastic constants are read from the stresses, in the ground state's own method and magnetic order. The moduli are Hill's means for a dense polycrystal at 0 K. They say how a perfect crystal gives at first, and nothing of when it yields or breaks. Our DFT code, VASP or ABINIT gives the forces and stresses, and our own scripts fit the constants to them. Outside our DFT code they also relax the atoms, and they correct VASP's stress for its cutoff.", "caveats": ["This is ideal sursassite. The mineral also holds some Ca, Mg and Fe."]}, "notes": ["VASP strained the relaxed crystal, in BEEF-vdW."], "structure": {"cell": {"a": 8.765, "b": 5.827, "c": 9.82, "beta": 109.28}, "sites": [["Mn", "2e", 0.2513, 0.25, 0.326], ["Mn", "2e", 0.3344, 0.25, 0.6891], ["Al", "2a", 0, 0, 0], ["Al", "2b", 0.5, 0, 0], ["Al", "2c", 0, 0, 0.5], ["H", "2e", 0.0515, 0.25, 0.7276], ["H", "2e", 0.2041, 0.25, 0.9664], ["H", "2e", 0.4493, 0.25, 0.1735], ["Si", "2e", 0.6584, 0.25, 0.4896], ["Si", "2e", 0.7064, 0.25, 0.8058], ["Si", "2e", 0.8076, 0.25, 0.194], ["O", "2e", 0.0604, 0.25, 0.6299], ["O", "2e", 0.0863, 0.25, 0.9244], ["O", "2e", 0.4141, 0.25, 0.0666], ["O", "2e", 0.4962, 0.25, 0.353], ["O", "2e", 0.5704, 0.25, 0.8909], ["O", "2e", 0.5932, 0.25, 0.6326], ["O", "2e", 0.9138, 0.25, 0.0839], ["O", "2e", 0.9479, 0.25, 0.3603], ["O", "4f", 0.1862, 0.5172, 0.167], ["O", "4f", 0.2272, 0.5142, 0.4988], ["O", "4f", 0.308, 0.5231, 0.8335]], "relaxed_in": "BEEF-vdW", "starting_structure": "a measured one from the Crystallography Open Database"}, "values": {"bulk_modulus_in_GPa": 124, "shear_modulus_in_GPa": 73, "Young's_modulus_in_GPa": 183}, "notes_on_the_results": {"notes": ["Elastic constants in GPa (atoms relaxed under strains of about 1%, x along a and y in the plane of a and b): C₁₁ = 201, C₁₂ = 79.9, C₁₃ = 75.8, C₂₂ = 263, C₂₃ = 53.6, C₃₃ = 249, C₄₄ = 54.0, C₅₅ = 74.7, C₆₆ = 83.8, C₁₅ = 22.1, C₂₅ = 19.1, C₃₅ = −1.9, C₄₆ = 16.9.", "A polycrystal, by Hill's mean: bulk modulus 124 GPa, shear modulus 72.8 GPa, Young's modulus 183 GPa, Poisson's ratio 0.25."]}, "run_times": {"this_calculation": ["The learned potential PET-OMat, finite-difference Hessian to precondition DFT's relaxation, 9 runs (50 atoms): 18 to 33 s each on 4 vCPUs (Intel Xeon), summing to 3.6 min.", "VASP, BEEF-vdW relaxation in a fixed cell for the elastic constants, 9 runs (50 atoms, 50 k-points, spin-polarised): from 28 min (2 steps) to 80 min (4 steps) on 32 vCPUs (AMD EPYC), summing to 7.4 h.", "Together these used 238 vCPU-hours."]}}